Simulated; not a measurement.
{"formula": "NiV2O6", "space_group": "C2/c", "property": "phonon spectrum", "method": {"name": "harmonic phonons by finite displacements in r²SCAN+U", "program": "The DFT code for the forces and phonopy 4.13 for the interpolation, with our own scripts for the force constants and sums", "known_error": "In our tests of r²SCAN on magnetic insulators, mostly with a U, the highest optical frequency at Γ, without any longitudinal shift, was typically 1% from the measured one and at worst 35% (17 crystals), and the entropy, which lacks the spins' part, up to 22% too low (4)."}, "notes": ["The force constants are from frozen waves at 6 distinct wavevectors, on a superlattice that is at least 11 Å across.", "The LO–TO splitting is from Born charges and ε∞ found by perturbation theory with PBEsol+U, on the crystal as relaxed in PBEsol+U, with a U of 6.2 eV on Ni and 2.4 eV on V, so the longitudinal modes and the highest frequency are less sure than the rest.", "The optical frequencies at Γ are without the shift of the longitudinal modes.", "The sums over the modes are given whether or not the crystal survives to each temperature, and leave out anharmonicity, thermal expansion and the spins' part.", "An instability between the calculated wavevectors could be missed, as could a weak one to a uniform strain.", "The Debye temperature is that of a Debye spectrum with the same mean frequency, and can lie far from the usual one, which rests on the sound waves.", "The dispersion's lines are in the reciprocal axes of the conventional cell, and run from Γ up to the wave that doubles the primitive cell. A point with * is interpolated, which is least sure for the lowest branches, and can make a real mode imaginary. At ζ = 0 the longitudinal modes have their shift for that direction.", "Wavevectors q are in the reciprocal axes of the conventional cell.", "The remaining notes are on the crystal's structure and ground state.", "In our tests on oxides of divalent Mn or Ni, the gap in r²SCAN with a U was mostly too narrow, by up to 1.8 eV.", "r²SCAN+U can choose the wrong magnetic order, or give one to a crystal that really has none."], "caution": "The crystal's structure or ground state is in some doubt; see the notes after the results.", "structure": {"cell": {"a": 9.902, "b": 8.893, "c": 5.742, "beta": 110.99}, "sites": [["Ni", "4e", 0, 0.0833, 0.25], ["V", "8f", 0.2039, 0.4078, 0.2427], ["O", "8f", 0.1138, 0.0809, 0.6392], ["O", "8f", 0.1386, 0.4896, 0.9436], ["O", "8f", 0.1466, 0.2331, 0.2248]], "relaxed_in": "r²SCAN+U (U = 2.4 eV on Ni and 1 eV on V)", "starting_structure": "a calculated one from the Materials Project"}, "values": {"has_imaginary_modes": false, "highest_frequency_cm-1": 1035, "optical_frequencies_at_gamma_cm-1": [79, 84, 92, 127, 128, 145, 148, 169, 171, 178, 180, 197, 202, 217, 218, 231, 244, 249, 270, 277, 282, 287, 290, 290, 296, 312, 325, 338, 342, 356, 362, 378, 389, 391, 419, 503, 550, 600, 600, 671, 679, 791, 814, 830, 879, 910, 919, 953, 956, 964, 973], "highest_longitudinal_frequency_at_gamma_cm-1": 1034, "frequencies_at_zone_boundary_cm-1": {"q = (1, 0, 0)": [26, 49, 86, 92, 95, 107, 127, 140, 154, 156, 175, 180, 190, 196, 197, 201, 217, 221, 221, 229, 242, 261, 272, 281, 283, 291, 292, 309, 310, 313, 330, 350, 350, 369, 389, 389, 404, 405, 525, 548, 592, 608, 672, 678, 799, 813, 834, 876, 938, 942, 943, 950, 962, 1032], "q = (1/2, 1/2, 1/2)": [39, 77, 79, 104, 105, 124, 132, 134, 165, 165, 171, 175, 198, 202, 211, 213, 215, 217, 229, 237, 241, 254, 265, 275, 280, 287, 294, 301, 306, 309, 330, 342, 342, 357, 382, 397, 402, 405, 542, 542, 574, 575, 764, 775, 805, 816, 862, 897, 905, 926, 962, 968, 976, 991], "q = (1/2, 1/2, 0)": [58, 68, 70, 74, 80, 107, 115, 118, 143, 149, 161, 175, 184, 192, 211, 213, 221, 222, 236, 239, 252, 257, 259, 268, 287, 290, 297, 300, 311, 315, 333, 338, 360, 362, 385, 397, 401, 418, 514, 544, 596, 604, 672, 678, 795, 814, 866, 884, 908, 943, 950, 954, 980, 1020], "q = (1, 0, 1/2)": [67, 67, 101, 101, 124, 124, 153, 153, 165, 165, 180, 180, 185, 185, 213, 213, 220, 220, 229, 229, 239, 239, 250, 250, 284, 284, 310, 310, 318, 318, 323, 323, 360, 360, 394, 394, 398, 398, 540, 540, 576, 576, 774, 774, 796, 796, 873, 873, 922, 922, 955, 955, 996, 996], "q = (0, 0, 1/2)": [79, 79, 90, 90, 101, 101, 128, 128, 145, 145, 182, 182, 190, 190, 210, 210, 216, 216, 231, 231, 247, 247, 276, 276, 284, 284, 292, 292, 317, 317, 340, 340, 358, 358, 379, 379, 408, 408, 546, 546, 568, 568, 763, 763, 830, 830, 884, 884, 924, 924, 961, 961, 972, 972]}, "dispersion_cm-1": {"(ζ, 0, 0)": {"ζ = 0": [0, 0, 0, 80, 84, 92, 127, 128, 145, 148, 169, 173, 179, 180, 197, 202, 217, 221, 231, 244, 249, 270, 282, 286, 289, 290, 296, 300, 312, 336, 338, 342, 356, 362, 378, 389, 391, 419, 507, 550, 600, 600, 671, 679, 791, 814, 879, 910, 919, 923, 953, 956, 964, 997], "ζ = 1/2*": [40, 51, 67, 74, 91, 97, 123, 131, 132, 162, 164, 173, 177, 192, 199, 204, 220, 223, 233, 251, 252, 255, 264, 282, 288, 288, 295, 304, 307, 324, 335, 349, 356, 360, 388, 394, 395, 409, 519, 545, 595, 606, 672, 678, 794, 815, 859, 890, 931, 935, 950, 951, 959, 1019], "ζ = 1": [26, 49, 86, 92, 95, 107, 127, 140, 154, 156, 175, 180, 190, 196, 197, 201, 217, 221, 221, 229, 242, 261, 272, 281, 283, 291, 292, 309, 310, 313, 330, 350, 350, 369, 389, 389, 404, 405, 525, 548, 592, 608, 672, 678, 799, 813, 834, 876, 938, 942, 943, 950, 962, 1032]}, "(0, ζ, 0)": {"ζ = 0": [0, 0, 0, 79, 84, 92, 128, 132, 145, 148, 169, 171, 178, 180, 197, 202, 218, 219, 231, 245, 249, 270, 277, 282, 287, 289, 296, 302, 312, 325, 340, 342, 356, 362, 378, 389, 391, 438, 503, 550, 600, 601, 671, 679, 801, 814, 830, 879, 919, 942, 953, 964, 973, 1034], "ζ = 1/2*": [28, 65, 77, 80, 89, 100, 123, 134, 139, 150, 161, 179, 181, 185, 198, 212, 220, 225, 237, 237, 248, 259, 263, 281, 287, 291, 292, 310, 310, 320, 329, 332, 361, 364, 383, 395, 396, 422, 512, 550, 596, 604, 671, 678, 800, 813, 832, 903, 904, 944, 950, 959, 965, 1035], "ζ = 1": [26, 49, 86, 92, 95, 107, 127, 140, 154, 156, 175, 180, 190, 196, 197, 201, 217, 221, 221, 229, 242, 261, 272, 281, 283, 291, 292, 309, 310, 313, 330, 350, 350, 369, 389, 389, 404, 405, 525, 548, 592, 608, 672, 678, 799, 813, 834, 876, 938, 942, 943, 950, 962, 1032]}, "(0, 0, ζ)": {"ζ = 0": [0, 0, 0, 81, 84, 92, 127, 128, 145, 148, 169, 172, 180, 181, 197, 202, 217, 220, 231, 244, 249, 270, 282, 286, 288, 289, 290, 296, 312, 335, 338, 342, 356, 362, 378, 389, 391, 419, 503, 550, 600, 600, 679, 791, 813, 814, 879, 910, 919, 942, 953, 956, 964, 973], "ζ = 1/4*": [33, 48, 75, 89, 111, 116, 129, 132, 143, 147, 154, 170, 186, 186, 197, 197, 219, 222, 230, 242, 255, 255, 279, 279, 281, 290, 294, 303, 308, 327, 342, 348, 351, 356, 374, 385, 399, 416, 515, 551, 579, 594, 719, 778, 816, 826, 879, 905, 919, 933, 958, 962, 964, 974], "ζ = 1/2": [79, 79, 90, 90, 101, 101, 128, 128, 145, 145, 182, 182, 190, 190, 210, 210, 216, 216, 231, 231, 247, 247, 276, 276, 284, 284, 292, 292, 317, 317, 340, 340, 358, 358, 379, 379, 408, 408, 546, 546, 568, 568, 763, 763, 830, 830, 884, 884, 924, 924, 961, 961, 972, 972]}}, "density_of_states": {"bin_width_cm-1": 100, "percent_of_modes": [8, 19, 23, 18, 3, 7, 2, 4, 6, 10, 1]}, "mean_frequency_cm-1": 402, "mean_frequency_by_element_cm-1": {"Ni": 200, "V": 405, "O": 435}, "debye_temperature_of_the_mean_frequency_K": 772, "widest_gap_cm-1": 65, "branch_groups": [{"branches": 38, "range_cm-1": [0, 438], "kinetic_energy_percent": {"O": 65, "V": 19, "Ni": 16}}, {"branches": 4, "range_cm-1": [503, 608], "kinetic_energy_percent": {"O": 51, "V": 49}}, {"branches": 12, "range_cm-1": [671, 1035], "kinetic_energy_percent": {"O": 77, "V": 22}}], "zero_point_energy_meV_per_atom": 74.8, "vibrational_free_energy_meV_per_atom": {"50 K": 75, "100 K": 73, "200 K": 64, "298 K": 47, "600 K": -38, "1000 K": -205}, "vibrational_entropy_J_per_K_mol_atoms": {"50 K": 1.4, "100 K": 5.0, "200 K": 12.9, "298 K": 19.5, "600 K": 33.8, "1000 K": 45.7}, "isochoric_heat_capacity_J_per_K_mol_atoms": {"50 K": 2.9, "100 K": 8.1, "200 K": 14.6, "298 K": 18.1, "600 K": 22.5, "1000 K": 24.0}, "isochoric_specific_heat_at_298_K_J_per_g_K": 0.635, "mean_on_site_force_constant_N_per_m": {"Ni": 162, "V": 755, "O": 258}, "rms_displacement_along_one_axis_at_298_K_Å": {"Ni": 0.085, "V": 0.089, "O": 0.118}, "rms_displacement_along_one_axis_at_0_K_Å": {"Ni": 0.042, "V": 0.041, "O": 0.064}, "rms_displacement_by_axis_at_298_K_Å": {"Ni": {"a": 0.079, "b": 0.087, "c": 0.088}, "V": {"a": 0.083, "b": 0.104, "c": 0.079}, "O": {"a": 0.11, "b": 0.133, "c": 0.112}}}, "ground_state": {"method": "r²SCAN+U", "program": "dft", "energy_above_hull_meV_per_atom": 1, "magnetic_order": "ferromagnetic", "kind_of_order_is_decided_in_this_method": false}, "notes_on_the_results": {"notes": ["The zone's boundary is listed only where a wave doubles the cell. The softest mode there has 57% of its kinetic energy on O and 43% on V. O moves furthest.", "The forces are those of its calculated ferromagnetic order at 0 K.", "The remaining notes are on the crystal's structure and ground state.", "The magnetic order is undecided, since the lowest states are too close to rank with confidence.", "The gap depends on the order: in r²SCAN+U and on the same k-points, another state, with opposed spins and no net moment, has a gap that is 0.08 eV wider."]}, "run_times": {"this_property": ["r²SCAN+U single point, 125 runs (spin-polarised): from 22 s (18 atoms, 64 k-points) to 2.7 min (36 atoms, 32 k-points) on 16 vCPUs, summing to 2.2 h.", "PBEsol+U single point, 2 runs (18 atoms, spin-polarised): 11 s (36 k-points) and 36 s (168 k-points) on 4 vCPUs (Intel Xeon).", "PBEsol+U relaxation (18 atoms, 36 k-points, spin-polarised, 5 steps): 13 s on 4 vCPUs (AMD EPYC 9R45).", "PBEsol+U single point with band energies (18 atoms, 168 k-points, bands at 108 k-points, spin-polarised): 4 s on one H100 GPU.", "PBEsol+U single point with band energies (18 atoms, 168 k-points, bands at 45 k-points, spin-polarised): 56 s on 4 vCPUs (Intel Xeon Platinum 8488C).", "PBEsol+U DFPT permittivity and Born charges with their ground state (18 atoms, 60 k-points, 240-point k-mesh for the field's response in a reduced basis, spin-polarised): 3.7 min on one H100 GPU.", "phonopy, phonon spectrum and thermal properties from given force constants (18 atoms): 14 s on 4 vCPUs (Intel Xeon).", "phonopy, phonon density of states from given force constants (18 atoms): 6 s on 4 vCPUs (Intel Xeon).", "phonopy, phonon dispersion from given force constants (18 atoms): 1 s on 4 vCPUs (Intel Xeon).", "Together these used 36 vCPU-hours and 3.8 min of an H100."]}}